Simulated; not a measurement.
{"formula": "LiTlCuF6", "space_group": "C2/c", "property": "a calculation that gave no result", "of": {"calculation": "magnetocrystalline anisotropy", "settings": {"functional": "r2SCAN", "self-consistent": false}}, "method": {"name": "magnetocrystalline anisotropy, for the crystal as relaxed in r²SCAN+U (U = 3 eV on Cu)", "program": "dft"}, "notes": ["The remaining notes are on the crystal's structure and ground state.", "In our tests on five chlorides and bromides, the gap in r²SCAN with a U was up to 1.5 eV too narrow. We have tested no fluoride, whose gap may be several eV too narrow.", "r²SCAN+U can choose the wrong magnetic order, or give one to a crystal that really has none.", "Where Cu is beyond divalent, the gap and the moments can be false: r²SCAN with a U gave both to LaCuO₃, whose films are paramagnetic metals (Wang et al., arXiv:2504.07369, 2025).", "With a U, an order of the d orbitals can distort a crystal far more than it really does."], "caution": "The crystal's structure or ground state is in some doubt; see the notes after the results.", "structure": {"cell": {"a": 5.022, "b": 9.06, "c": 9.512, "beta": 91.33}, "sites": [["Li", "4e", 0, 0.3383, 0.25], ["Tl", "4a", 0, 0, 0], ["Cu", "4e", 0, 0.668, 0.25], ["F", "8f", 0.1576, 0.4976, 0.1332], ["F", "8f", 0.1768, 0.17, 0.63], ["F", "8f", 0.1832, 0.1751, 0.1388]], "relaxed_in": "r²SCAN+U (U = 3 eV on Cu)", "starting_structure": "a calculated one from the Alexandria database"}, "ground_state": {"method": "r²SCAN+U", "program": "dft", "energy_above_hull_meV_per_atom": 18, "magnetic_order": "antiferromagnetic", "kind_of_order_is_decided_in_this_method": false}, "notes_on_the_results": {"notes": ["The anisotropy is not settled, since second variation couldn't be solved, and self-consistent runs alone aren't made for an order of so low a symmetry. The finest k-mesh has 48 points, with a smearing of 0.05 eV.", "The remaining notes are on the crystal's structure and ground state.", "The crystal's relaxation began in space group P-31c with 18 atoms in the primitive cell, and didn't keep that symmetry.", "The magnetic order is undecided, since the lowest states are too close to rank with confidence.", "The gap depends on the order: in r²SCAN+U and on the same k-points, another state, with a net moment of 1.0 μB per formula unit, has a gap that is 0.11 eV narrower."]}, "run_times": {"this_calculation": ["r²SCAN single point with force-theorem magnetic anisotropy, stopped by an error (18 atoms, 48 k-points, spin-polarised): 35 s on 16 vCPUs (Intel Xeon).", "r²SCAN single point (18 atoms, 48 k-points, spin-polarised): 64 s on 4 vCPUs (Intel Xeon).", "pymatgen, Ewald sums of magnetic dipoles: 1 s on 4 vCPUs (AMD EPYC).", "Together these used 14 vCPU-minutes."]}}